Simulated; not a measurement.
{"formula": "IrVTe4", "space_group": "Pmn2_1", "property": "band gap", "method": {"name": "HSE06, without phonons or spin–orbit coupling", "program": "dft", "known_error": "In our tests HSE06 left no gap in two magnets that are measured to have one of about 1 eV or more."}, "notes": ["The calculation keeps the crystal's symmetry, so it could miss a gap that needs orbitals or charges to order, or atoms to pair.", "The remaining notes are on the crystal's structure and ground state.", "r²SCAN+rVV10 can give a metal moments that are too large, or that the real one lacks, and can choose the wrong order."], "caution": "The crystal's structure or ground state is in some doubt; see the notes after the results.", "values": {"band_gap_eV": 0.0}, "structure": {"cell": {"a": 3.832, "b": 12.487, "c": 12.792}, "sites": [["Ir", "2a", 0, 0.0357, 0], ["Ir", "2a", 0, 0.2507, 0.4951], ["V", "2a", 0, 0.5494, 0.0062], ["V", "2a", 0, 0.7627, 0.493], ["Te", "2a", 0, 0.0622, 0.3939], ["Te", "2a", 0, 0.1876, 0.8555], ["Te", "2a", 0, 0.3493, 0.1063], ["Te", "2a", 0, 0.3996, 0.6434], ["Te", "2a", 0, 0.5622, 0.3957], ["Te", "2a", 0, 0.6889, 0.8592], ["Te", "2a", 0, 0.8476, 0.1007], ["Te", "2a", 0, 0.906, 0.6362]], "relaxed_in": "r²SCAN+rVV10", "starting_structure": "a guess, made by putting other elements into another crystal's structure, and relaxing or resizing it with learned potentials"}, "ground_state": {"method": "r²SCAN+rVV10", "program": "dft", "energy_above_hull_meV_per_atom": 49, "band_gap_eV": 0.0, "band_gap_with_spin_orbit_eV": 0.0, "magnetic_order": "antiferromagnetic", "kind_of_order_is_decided_in_this_method": false}, "notes_on_the_results": {"notes": ["The remaining notes are on the crystal's structure and ground state.", "The magnetic order is undecided, since the lowest states are too close to rank with confidence."]}, "run_times": {"this_property": ["HSE06 single point with band energies, 2 runs (48 atoms, 6 k-points, bands at 3 k-points, spin-polarised): 5.5 to 6.5 min each on 32 vCPUs (Intel Xeon).", "PBEsol+U single point, 6 runs (48 atoms, 4 k-points, spin-polarised): 57 s to 1.7 min each on 4 vCPUs (Intel Xeon), summing to 8.9 min.", "PBEsol+U search for the lowest filling of the orbitals (48 atoms, 4 k-points, spin-polarised, light settings): 20 min on 4 vCPUs (Intel Xeon).", "Together these used 8.3 vCPU-hours."]}}